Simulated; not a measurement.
{"material": "amorphous SiO₂/largely crystalline HfO₂ with an oxide layer of 50% Al and 50% In", "family": "dipole layers between amorphous silica and largely crystalline hafnia", "design": {"dopant": "Al", "codopant": "In", "share": 50}, "added_cations_1e14_per_cm2": {"Al": 3.63, "In": 3.63}, "method": "Learned potentials made this structure. NEP89 quenched the two films, and PET-MAD relaxed them, and then, with every mass set to 25 u, melted the middle of the stack at 5000 K, held it at 3200 K for 4.5 ps, cooled it to 1400 K in 9 ps and then to 100 K, and relaxed it. r²SCAN at 500 eV (PAW, Γ point, dipole correction) then relaxed it for up to 12 steps, towards 0.12 eV/Å. Atoms tagged 0 stayed where the potentials put them, and those tagged 2 moved as one body. The undoped stacks' and crystalline oxides' values were calculated beforehand in the DFT code, with the same PAW files. A threshold shift is the vacuum step of a blank, which is the same stack with a layer of HfO₂, less this stack's.", "check_against_measurements": "This method missed its check: for six elements, differences between mean shifts were 0.32 V off, where 0.25 was allowed and predicting no change gives 0.44. That supports a large change's direction, and not its size. The other quantities are unchecked. Measured with Al alone, in other stacks: +40 mV for each 10¹⁴/cm² (Suarez-Segovia et al., IEEE Electron Device Letters), and +0.12 V for 0.56 nm of its oxide (Zheng et al., IEEE Transactions on Electron Devices, 2022). No measured shift was compared for In.", "limits": "There is no silicon channel, gate metal or fixed charge, and the layer was put at the interface by hand. The potentials have no explicit long-range electrostatics. PET-MAD's energies favour large dipoles more than r²SCAN's do, so it probably exaggerates differences between layers. The slab's free faces can set its gap. The melt's height is fixed by an assumed volume for each oxide, which the added thickness mostly repeats.", "note": "This is one small glass. Its step scatters from glass to glass by 0.6 to 1.2 V, depending on the layer, so only the mean of many is a prediction. A state's shares are as the DFT code divides it among the atoms, and another division would give other shares.", "zero_of_the_shifts": "The blank only adds HfO₂ to HfO₂, which should shift nothing, yet its vacuum step lies 0.26 ± 0.05 V from that of the stack with no layer, for an unknown cause. So the zero of these shifts is unsure by about that much, and those from the blank were mostly more negative than the measured ones.", "threshold_shift_of_all_cells_V": {"mean": 0.037, "standard_error": 0.075, "cells": 128, "mean_from_the_stack_with_no_layer": 0.302}, "r2SCAN": {"vacuum_step_hafnia_less_silica_eV": -0.803, "slab_gap_eV": 3.3, "highest_filled_state_shares": {"Si": 0.0, "O": 0.96, "Hf": 0.02, "Al": 0.0, "In": 0.02}, "lowest_empty_state_shares": {"Si": 0.02, "O": 0.51, "Hf": 0.09, "Al": 0.02, "In": 0.37}, "threshold_shift_V": -0.737, "largest_force_left_eV_per_angstrom": 0.09, "dopants": {"Al": {"effective_coordination_number": 4.05, "oxygen_bond_angstrom": 1.784, "share_of_its_oxygens_on_Si": 0.47, "share_of_its_oxygens_on_Hf": 0.65}, "In": {"effective_coordination_number": 5.16, "oxygen_bond_angstrom": 2.155, "share_of_its_oxygens_on_Si": 0.15, "share_of_its_oxygens_on_Hf": 0.95}}, "Si_O_Si_bridges": 42, "oxygens_on_one_Si": 13, "O_O_bonds": 0}, "structure_from_the_learned_potentials": {"cell_angstrom": [10.5, 10.5, 29.0], "elements": "Si O Si O O O O Si Si Si O Si Si O O O O O Si O O O Si Si O O Si O O Si Si O Si O O O O O Si O O Si O O O O O Si Si O O O O Si Si O O O O O O Si Si O O O O Si O Si O O O Hf Hf O Hf Hf O Hf Hf O O O O O O O O O Hf Hf Hf O O O O O O O Hf Hf Hf Hf O O O O Hf O O O Hf O O Hf O O O O O Hf O O O O O Hf O O O O Hf O Hf Hf Hf Hf O O O O O Hf O O O Al In O In O Al O Al O In O O O O Al In O", "tags": "11111001000011011001110101010110000100111000010100101100000111001011101122211121121121111122211112121112121211111212221211212212111211111211122111111111111111111111", "positions_angstrom": [[6.878, 6.649, 9.869], [0.424, 9.602, 12.26], [1.609, 4.306, 10.631], [2.765, 3.003, 14.124], [6.738, 8.05, 10.639], [4.228, 0.771, 6.019], [3.615, 0.023, 8.373], [9.909, 6.288, 10.083], [8.544, 1.323, 6.135], [1.654, 8.799, 6.639], [7.317, 7.693, 6.116], [6.32, 3.353, 6.171], [2.608, 8.192, 16.02], [7.166, 3.486, 10.07], [10.498, 6.438, 8.56], [8.325, 6.056, 10.422], [5.55, 7.277, 17.385], [3.289, 8.769, 6.47], [4.272, 9.977, 6.988], [4.402, 7.799, 11.928], [0.315, 1.606, 12.153], [3.072, 6.67, 15.559], [1.027, 1.058, 5.85], [5.841, 2.935, 9.247], [3.034, 5.487, 8.036], [7.224, 0.258, 9.776], [7.544, 6.204, 6.758], [10.382, 7.692, 10.705], [8.376, 9.32, 7.999], [6.3, 0.809, 10.964], [7.194, 3.413, 11.774], [3.107, 3.1, 7.145], [0.102, 6.146, 6.98], [7.594, 2.522, 5.586], [7.888, 10.376, 5.719], [5.579, 10.131, 11.759], [9.104, 5.886, 6.452], [1.35, 9.315, 8.181], [1.317, 2.567, 13.136], [9.719, 0.196, 10.028], [0.219, 5.095, 10.858], [2.081, 4.222, 7.68], [1.308, 1.248, 7.456], [0.946, 4.78, 6.673], [2.177, 1.953, 5.072], [2.046, 3.27, 11.746], [8.712, 1.345, 7.779], [5.817, 8.525, 11.929], [7.343, 9.203, 6.719], [6.665, 4.953, 6.178], [8.325, 4.065, 12.73], [1.139, 9.95, 5.592], [5.255, 1.693, 10.107], [4.008, 5.361, 9.363], [8.544, 0.18, 8.903], [5.803, 9.532, 7.111], [6.145, 2.661, 7.649], [0.892, 7.412, 6.33], [7.179, 6.339, 8.337], [5.758, 4.051, 12.095], [1.536, 3.71, 9.128], [0.407, 0.356, 11.133], [2.012, 0.276, 8.567], [4.918, 3.121, 5.334], [2.875, 5.515, 10.614], [10.025, 1.533, 5.49], [1.712, 0.534, 10.142], [0.308, 7.94, 12.245], [4.553, 3.883, 9.281], [3.613, 2.255, 5.845], [5.263, 6.233, 9.836], [9.632, 7.307, 13.184], [1.964, 9.707, 22.079], [8.97, 8.036, 23.21], [0.231, 5.599, 21.601], [7.118, 6.338, 19.691], [8.996, 2.744, 20.959], [9.316, 2.295, 16.966], [8.98, 4.61, 22.107], [5.354, 2.866, 16.796], [5.637, 7.715, 19.449], [7.221, 6.791, 23.337], [9.07, 1.458, 15.105], [7.149, 1.091, 20.716], [5.468, 1.643, 22.784], [1.86, 1.868, 19.112], [7.374, 8.931, 19.265], [7.194, 2.02, 17.119], [0.088, 6.211, 19.615], [1.269, 1.377, 14.451], [3.711, 0.308, 22.616], [7.212, 0.307, 22.628], [5.468, 8.044, 23.203], [3.775, 1.162, 20.794], [3.882, 9.177, 15.87], [8.843, 6.404, 17.646], [5.339, 4.605, 17.896], [3.723, 9.23, 23.92], [6.627, 10.014, 16.687], [8.971, 1.64, 22.8], [0.417, 0.286, 18.945], [9.276, 4.997, 14.302], [3.546, 0.768, 18.766], [3.731, 5.602, 21.6], [4.941, 9.592, 18.621], [1.97, 1.644, 22.782], [8.789, 4.152, 16.042], [1.959, 7.137, 21.403], [0.016, 10.406, 15.038], [3.749, 3.711, 20.551], [8.93, 0.945, 18.646], [5.382, 1.834, 18.88], [2.018, 2.733, 21.013], [5.481, 4.616, 22.096], [2.225, 9.816, 19.14], [0.21, 0.306, 22.627], [5.461, 7.136, 21.397], [3.72, 6.789, 23.34], [7.948, 6.455, 14.917], [0.216, 9.226, 23.928], [5.956, 4.344, 15.475], [6.99, 0.447, 18.625], [7.21, 9.228, 23.928], [3.871, 6.523, 19.587], [1.98, 4.614, 22.098], [0.221, 6.785, 23.346], [7.233, 3.662, 20.578], [7.236, 5.6, 21.599], [0.262, 3.643, 20.766], [3.27, 4.123, 16.163], [9.464, 3.579, 18.57], [5.469, 9.708, 22.068], [2.099, 5.036, 14.731], [10.342, 8.863, 19.176], [10.493, 4.993, 17.572], [8.883, 7.485, 19.324], [5.495, 2.698, 20.975], [1.967, 8.039, 23.208], [3.493, 5.344, 13.317], [1.899, 5.16, 18.158], [0.063, 1.104, 20.789], [8.973, 7.132, 21.402], [8.964, 9.703, 22.082], [3.638, 5.741, 17.522], [0.515, 3.928, 13.692], [1.282, 8.858, 15.4], [5.525, 1.866, 14.876], [5.24, 8.994, 16.894], [4.847, 3.687, 13.821], [7.137, 1.752, 12.02], [1.733, 7.755, 19.424], [6.68, 8.318, 13.257], [2.242, 2.405, 15.874], [0.748, 3.17, 16.538], [3.237, 6.593, 12.161], [0.249, 0.553, 16.923], [7.07, 5.642, 16.69], [8.697, 9.498, 14.646], [3.528, 1.643, 16.895], [2.57, 7.709, 17.587], [0.36, 5.738, 15.544], [8.183, 7.94, 14.016], [7.179, 0.647, 14.973], [1.675, 7.193, 12.635]]}, "structure_after_r2SCAN": {"cell_angstrom": [10.5, 10.5, 29.0], "elements": "Si O Si O O O O Si Si Si O Si Si O O O O O Si O O O Si Si O O Si O O Si Si O Si O O O O O Si O O Si O O O O O Si Si O O O O Si Si O O O O O O Si Si O O O O Si O Si O O O Hf Hf O Hf Hf O Hf Hf O O O O O O O O O Hf Hf Hf O O O O O O O Hf Hf Hf Hf O O O O Hf O O O Hf O O Hf O O O O O Hf O O O O O Hf O O O O Hf O Hf Hf Hf Hf O O O O O Hf O O O Al In O In O Al O Al O In O O O O Al In O", "tags": "11111001000011011001110101010110000100111000010100101100000111001011101122211121121121111122211112121112121211111212221211212212111211111211122111111111111111111111", "positions_angstrom": [[6.816, 6.73, 9.832], [0.371, 9.7, 12.226], [1.508, 4.383, 10.576], [2.425, 3.251, 14.078], [6.553, 8.183, 10.466], [4.228, 0.771, 6.019], [3.615, 0.023, 8.373], [9.852, 6.378, 10.061], [8.544, 1.323, 6.135], [1.654, 8.799, 6.639], [7.317, 7.693, 6.116], [6.32, 3.353, 6.171], [2.293, 8.527, 15.732], [7.106, 3.51, 10.037], [10.498, 6.438, 8.56], [8.266, 6.227, 10.446], [5.103, 7.548, 17.15], [3.289, 8.769, 6.47], [4.272, 9.977, 6.988], [4.112, 7.981, 11.631], [0.169, 1.713, 12.047], [2.672, 6.969, 15.329], [1.027, 1.058, 5.85], [5.79, 2.957, 9.216], [3.034, 5.487, 8.036], [7.257, 0.289, 9.826], [7.544, 6.204, 6.758], [10.372, 7.776, 10.66], [8.376, 9.32, 7.999], [6.244, 0.85, 10.931], [7.003, 3.475, 11.722], [3.107, 3.1, 7.145], [0.102, 6.146, 6.98], [7.594, 2.522, 5.586], [7.888, 10.376, 5.719], [5.477, 10.215, 11.737], [9.104, 5.886, 6.452], [1.35, 9.315, 8.181], [1.052, 2.76, 13.068], [9.746, 0.191, 9.97], [0.122, 5.159, 10.819], [2.081, 4.222, 7.68], [1.308, 1.248, 7.456], [0.946, 4.78, 6.673], [2.177, 1.953, 5.072], [1.912, 3.362, 11.709], [8.712, 1.345, 7.779], [5.585, 8.591, 11.748], [7.343, 9.203, 6.719], [6.665, 4.953, 6.178], [8.076, 4.201, 12.65], [1.139, 9.95, 5.592], [5.216, 1.68, 10.018], [3.973, 5.369, 9.372], [8.544, 0.18, 8.903], [5.803, 9.532, 7.111], [6.145, 2.661, 7.649], [0.892, 7.412, 6.33], [7.179, 6.339, 8.337], [5.523, 4.048, 11.926], [1.478, 3.728, 9.102], [0.386, 0.432, 11.09], [2.012, 0.276, 8.567], [4.918, 3.121, 5.334], [2.776, 5.576, 10.559], [10.025, 1.533, 5.49], [1.72, 0.574, 10.14], [0.161, 8.056, 12.228], [4.489, 3.883, 9.278], [3.613, 2.255, 5.845], [5.237, 6.223, 9.827], [9.403, 7.499, 13.081], [1.429, 10.004, 21.844], [8.435, 8.332, 22.975], [-0.304, 5.896, 21.366], [6.593, 6.627, 19.452], [8.475, 3.064, 20.67], [8.844, 2.493, 16.843], [8.445, 4.906, 21.872], [4.9, 3.099, 16.637], [5.144, 8.022, 19.228], [6.686, 7.088, 23.103], [8.638, 1.691, 14.961], [6.626, 1.385, 20.473], [4.933, 1.94, 22.549], [1.355, 2.104, 18.899], [6.882, 9.208, 19.08], [6.723, 2.29, 16.987], [-0.538, 6.391, 19.41], [0.865, 1.67, 14.415], [3.176, 0.605, 22.382], [6.677, 0.604, 22.393], [4.933, 8.341, 22.968], [3.264, 1.462, 20.574], [3.589, 9.449, 15.44], [8.355, 6.645, 17.423], [4.859, 4.88, 17.68], [3.188, 9.527, 23.685], [6.248, 10.25, 16.447], [8.436, 1.936, 22.565], [-0.054, 0.475, 18.773], [8.951, 5.169, 14.226], [3.045, 1.015, 18.58], [3.196, 5.899, 21.365], [4.501, 9.906, 18.336], [1.435, 1.94, 22.547], [8.368, 4.369, 15.94], [1.424, 7.434, 21.168], [-0.385, 10.663, 14.875], [3.21, 4.011, 20.311], [8.45, 1.092, 18.42], [4.863, 2.125, 18.676], [1.488, 3.015, 20.793], [4.946, 4.913, 21.862], [1.76, 10.039, 19.019], [-0.325, 0.602, 22.392], [4.926, 7.433, 21.162], [3.185, 7.086, 23.106], [7.647, 6.637, 14.762], [-0.319, 9.522, 23.693], [5.494, 4.562, 15.297], [6.492, 0.715, 18.43], [6.675, 9.525, 23.693], [3.396, 6.802, 19.346], [1.445, 4.91, 21.863], [-0.314, 7.082, 23.112], [6.69, 3.968, 20.354], [6.701, 5.897, 21.364], [-0.245, 3.934, 20.564], [2.674, 4.475, 16.093], [8.909, 3.778, 18.474], [4.935, 10.005, 21.833], [1.757, 5.349, 14.477], [9.91, 9.027, 18.874], [9.977, 5.245, 17.437], [8.37, 7.752, 19.096], [4.963, 3.0, 20.746], [1.432, 8.336, 22.973], [3.363, 5.523, 13.214], [1.351, 5.849, 17.948], [-0.467, 1.383, 20.55], [8.438, 7.429, 21.167], [8.429, 10.0, 21.847], [3.225, 6.095, 17.282], [0.216, 4.146, 13.51], [0.916, 9.127, 15.163], [5.125, 2.06, 14.726], [4.827, 9.271, 16.621], [4.515, 3.788, 13.62], [6.987, 1.816, 12.038], [1.279, 7.882, 19.067], [6.365, 8.2, 13.071], [1.761, 2.753, 15.814], [0.25, 3.4, 16.538], [3.054, 6.731, 12.052], [-0.191, 0.747, 16.757], [6.597, 5.883, 16.478], [8.316, 9.728, 14.354], [3.061, 1.926, 16.725], [2.388, 8.196, 17.331], [-0.007, 5.921, 15.401], [7.9, 8.097, 13.843], [6.778, 0.838, 14.709], [1.47, 7.2, 12.679]]}, "run_times": ["melt and quench of 2 cells with the learned potential PET-MAD, 64 runs (164 atoms): 1,983 to 5,738 s each on 4 vCPUs (AMD EPYC, Intel Xeon).", "r²SCAN relaxation, 128 runs (164 atoms): 97 to 1,461 s each on 16 vCPUs (AMD EPYC, Intel Xeon).", "HSE06 single point, 4 runs (164 atoms): 412 to 609 s each on 16 vCPUs (AMD EPYC)."]}